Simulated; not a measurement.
{"material": "amorphous Hf₀.₅Si₀.₅O₁.₇₁N₀.₁₉ on 4H-SiC", "family": "amorphous insulators on GaN and silicon carbide", "design": {"channel": "4H-SiC", "host": "Hf", "guest": "Si", "share": 0.5, "nitrogen": 0.1}, "what": "one cell of amorphous Hf₀.₅Si₀.₅O₁.₇₁N₀.₁₉", "formula": "Hf19N8O64Si19", "method": "Quenched from the melt with the learned potential PET-MAD, which also gave the vibrations, and relaxed with its cell in r²SCAN (our DFT code). The gap with vibrations is from one snapshot, so its difference from the gap at rest is noisy. A gap is at Γ. It passes over one filled level for every 20 anions, and up to as many empty ones that are spread over fewer than ten atoms. The optical permittivity is from r²SCAN in VASP.", "check_against_measurements": {"summary": "Barriers for holes were compared with 18 photoemission values from three groups, mostly of simple oxides on GaN. A change of insulator within one group's values was 0.63 eV off, against 1.03 eV for predicting no change, but among the metal oxides alone it was hardly better than predicting no change. Barriers for electrons failed the same check (1.6 eV off, no better than no change), and oxynitrides, the interface's own dipole and the other properties are unchecked.", "properties": {"barrier for holes": {"bar": "missed, with an error in a change of 0.63 eV, where 0.5 was allowed and predicting no change gives 1.03", "least_change_taken_as_resolved": "0.65 eV"}}, "failed": {"barrier for electrons": "an error in a change of 1.63 eV, against a bar of 0.50 and 1.60 for predicting no change"}}, "known_limit": "Against 12 measured cases on GaN and SiC, ten of this method's conduction edges were within about 0.8 eV, as often high as low. MgO's was about 3 eV too low, and that of an oxide of Al and Ti 1.5 eV too high. So a change in the barrier for electrons between insulators was no better than predicting none.", "caveats": ["By our own rule, a cell is partly crystallised if its cations' strongest Bragg peak is over half a perfect crystal's. Glassy ones have 0.15 to 0.4 of it, and some lie between.", "The hybrid's gaps of these glasses can miss those of real films by about 2 eV either way. Silica's is 9.9 eV against a measured 8.9 (Afanas'ev and Stesmans, 2000), and MgO's barriers on GaN are 2.3 eV for holes and 0.1 for electrons, against a measured 1.2 and 2.8 (Supardan and colleagues, 2019)."], "quench_ps": 14.4, "partly_crystallised": false, "density_g_cm3": 5.682, "optical_permittivity_zz": 3.245, "gap_ev": {"r2scan": 4.51, "hse06": 5.503, "dielectric_dependent_pbe0": 6.783, "dielectric_dependent_pbe0_with_vibrations": 6.273}, "cations": {"Hf": {"anions_around": 6.0, "median_bond_angstrom": 2.111}, "Si": {"anions_around": 4.0, "median_bond_angstrom": 1.63}}, "largest_force_left_ev_angstrom": 0.039, "structure_from_learned_potential": {"lattice_angstrom": [[11.394, 0.0, 0.0], [0.0, 11.394, 0.0], [0.0, 0.0, 11.394]], "sites_fractional": [["Hf", 0.4389, 0.6249, 0.8558], ["O", 0.4802, 0.1876, 0.5021], ["O", 0.5637, 0.4142, 0.5303], ["Si", 0.8253, 0.6069, 0.0563], ["O", 0.8998, 0.1992, 0.5198], ["Si", 0.2665, 0.7698, 0.6508], ["O", 0.1481, 0.3253, 0.8915], ["O", 0.6346, 0.2714, 0.9669], ["O", 0.2901, 0.5184, 0.3549], ["O", 0.0002, 0.2579, 0.7173], ["O", 0.9618, 0.8993, 0.8375], ["O", 0.0847, 0.5415, 0.677], ["O", 0.3175, 0.3465, 0.1184], ["Si", 0.0945, 0.2178, 0.8202], ["O", 0.6756, 0.2155, 0.5897], ["Hf", 0.4099, 0.9504, 0.8236], ["O", 0.6058, 0.4356, 0.1878], ["Si", 0.9612, 0.1121, 0.0282], ["O", 0.6189, 0.0511, 0.995], ["O", 0.2296, 0.943, 0.9117], ["Si", 0.1622, 0.6568, 0.0045], ["O", 0.8744, 0.4441, 0.6376], ["O", 0.293, 0.6101, 0.9705], ["Si", 0.9976, 0.4887, 0.5777], ["O", 0.3209, 0.8116, 0.2965], ["Hf", 0.1936, 0.3788, 0.3835], ["N", 0.1268, 0.7756, 0.7023], ["Hf", 0.8194, 0.261, 0.687], ["O", 0.7958, 0.6945, 0.3568], ["Si", 0.7157, 0.7574, 0.5987], ["O", 0.3839, 0.4373, 0.8673], ["N", 0.4684, 0.6555, 0.159], ["O", 0.7605, 0.1533, 0.8111], ["Si", 0.4863, 0.0799, 0.0367], ["Si", 0.6288, 0.5277, 0.4719], ["O", 0.4632, 0.7961, 0.9058], ["Hf", 0.0916, 0.185, 0.5647], ["Hf", 0.3931, 0.6564, 0.3219], ["O", 0.74, 0.0526, 0.4318], ["O", 0.0064, 0.9902, 0.0862], ["O", 0.9143, 0.7183, 0.0319], ["O", 0.5763, 0.5474, 0.7711], ["Hf", 0.8356, 0.7905, 0.8803], ["N", 0.8857, 0.4922, 0.134], ["O", 0.8072, 0.9847, 0.6411], ["Si", 0.7093, 0.1525, 0.9441], ["Hf", 0.2088, 0.8905, 0.4075], ["O", 0.2759, 0.7566, 0.5104], ["O", 0.5516, 0.5265, 0.986], ["O", 0.4743, 0.1751, 0.1413], ["Hf", 0.7584, 0.554, 0.7484], ["Hf", 0.5589, 0.8072, 0.0797], ["O", 0.2629, 0.2558, 0.5289], ["Hf", 0.0089, 0.8249, 0.197], ["O", 0.7977, 0.2481, 0.3019], ["N", 0.0107, 0.8217, 0.3983], ["Hf", 0.1135, 0.9489, 0.7657], ["O", 0.7825, 0.5842, 0.9211], ["N", 0.2444, 0.1177, 0.1411], ["O", 0.0072, 0.2126, 0.1168], ["O", 0.3511, 0.6773, 0.7179], ["Si", 0.0549, 0.659, 0.7521], ["Si", 0.0236, 0.5224, 0.1858], ["O", 0.6181, 0.8364, 0.2429], ["O", 0.5355, 0.0019, 0.7203], ["O", 0.4996, 0.2929, 0.7163], ["O", 0.1767, 0.1374, 0.7367], ["O", 0.4363, 0.9492, 0.0874], ["Si", 0.9186, 0.7106, 0.4322], ["Hf", 0.7642, 0.4063, 0.2447], ["N", 0.0717, 0.0064, 0.5769], ["O", 0.0228, 0.6515, 0.2424], ["O", 0.9375, 0.0607, 0.3474], ["O", 0.6269, 0.8476, 0.542], ["O", 0.7249, 0.3818, 0.7769], ["Si", 0.348, 0.1723, 0.4495], ["O", 0.8394, 0.8525, 0.2069], ["Hf", 0.2482, 0.9449, 0.0941], ["Hf", 0.9223, 0.9532, 0.5019], ["O", 0.0892, 0.6356, 0.8875], ["Hf", 0.256, 0.4242, 0.9808], ["N", 0.1423, 0.9395, 0.2485], ["Hf", 0.0833, 0.1118, 0.237], ["O", 0.6966, 0.8292, 0.9756], ["O", 0.716, 0.7486, 0.7411], ["O", 0.0244, 0.1238, 0.8998], ["O", 0.1265, 0.5343, 0.079], ["Si", 0.7386, 0.7622, 0.2438], ["O", 0.307, 0.0394, 0.4353], ["O", 0.1135, 0.2061, 0.3804], ["Si", 0.5747, 0.5595, 0.1229], ["O", 0.9673, 0.5865, 0.4792], ["O", 0.0753, 0.3864, 0.5181], ["O", 0.3412, 0.2507, 0.3226], ["N", 0.7031, 0.6498, 0.1382], ["Si", 0.5488, 0.2841, 0.5861], ["O", 0.695, 0.6125, 0.5739], ["O", 0.8221, 0.1293, 0.0248], ["Hf", 0.558, 0.3817, 0.8552], ["O", 0.3007, 0.9074, 0.691], ["O", 0.8518, 0.779, 0.5487], ["Hf", 0.6512, 0.0177, 0.5898], ["O", 0.1547, 0.7766, 0.0757], ["O", 0.7358, 0.4739, 0.3968], ["O", 0.9125, 0.6637, 0.7556], ["Si", 0.835, 0.151, 0.395], ["O", 0.0712, 0.4196, 0.2688], ["O", 0.4112, 0.1009, 0.9196], ["Si", 0.3427, 0.2187, 0.1776], ["O", 0.5371, 0.6129, 0.4105]]}, "structure_after_r2scan": {"lattice_angstrom": [[11.487, -0.132, 0.157], [-0.132, 11.3, 0.03], [0.157, 0.03, 11.397]], "sites_fractional": [["Hf", 0.4353, 0.6222, 0.8539], ["O", 0.4744, 0.1867, 0.5032], ["O", 0.5555, 0.41, 0.5385], ["Si", 0.8201, 0.5981, 0.055], ["O", 0.8976, 0.2027, 0.5112], ["Si", 0.2736, 0.7843, 0.653], ["O", 0.1488, 0.3238, 0.8747], ["O", 0.6438, 0.2868, 0.9655], ["O", 0.2871, 0.5344, 0.3529], ["O", 0.9978, 0.2511, 0.7095], ["O", 0.9729, 0.8961, 0.8533], ["O", 0.0884, 0.556, 0.666], ["O", 0.3132, 0.3391, 0.1111], ["Si", 0.0911, 0.2143, 0.8088], ["O", 0.6709, 0.2093, 0.5914], ["Hf", 0.4195, 0.9465, 0.8384], ["O", 0.5899, 0.4287, 0.1895], ["Si", 0.9669, 0.1258, 0.0306], ["O", 0.6385, 0.065, 0.005], ["O", 0.2444, 0.9363, 0.9299], ["Si", 0.1592, 0.6538, 0.0029], ["O", 0.8821, 0.4449, 0.6437], ["O", 0.2893, 0.6062, 0.9722], ["Si", 0.0015, 0.4929, 0.5751], ["O", 0.3213, 0.8257, 0.2773], ["Hf", 0.195, 0.3869, 0.3775], ["N", 0.133, 0.7888, 0.7047], ["Hf", 0.8187, 0.2635, 0.6789], ["O", 0.7879, 0.6849, 0.3577], ["Si", 0.7114, 0.7509, 0.6009], ["O", 0.3785, 0.4358, 0.8651], ["N", 0.4639, 0.653, 0.1624], ["O", 0.7699, 0.1594, 0.8126], ["Si", 0.5033, 0.0842, 0.0424], ["Si", 0.62, 0.5234, 0.4744], ["O", 0.4675, 0.789, 0.916], ["Hf", 0.0895, 0.1847, 0.5501], ["Hf", 0.3953, 0.6717, 0.3256], ["O", 0.7455, 0.0442, 0.4357], ["O", 0.9898, 0.0022, 0.0963], ["O", 0.9087, 0.7122, 0.0269], ["O", 0.5747, 0.547, 0.7739], ["Hf", 0.8383, 0.7918, 0.8799], ["N", 0.8783, 0.4849, 0.135], ["O", 0.8125, 0.9807, 0.644], ["Si", 0.7216, 0.1709, 0.9471], ["Hf", 0.1878, 0.9015, 0.4178], ["O", 0.283, 0.7782, 0.5102], ["O", 0.5408, 0.5245, 0.9872], ["O", 0.4843, 0.1832, 0.1427], ["Hf", 0.7597, 0.552, 0.7493], ["Hf", 0.5632, 0.8038, 0.0819], ["O", 0.2587, 0.2599, 0.5235], ["Hf", 0.0004, 0.8255, 0.1926], ["O", 0.7861, 0.2442, 0.2995], ["N", 1.0, 0.8179, 0.3927], ["Hf", 0.132, 0.9504, 0.7999], ["O", 0.7792, 0.5683, 0.9217], ["N", 0.2615, 0.1034, 0.1547], ["O", 0.0357, 0.223, 0.1073], ["O", 0.3543, 0.6884, 0.718], ["Si", 0.0578, 0.6678, 0.7497], ["Si", 0.0148, 0.5188, 0.1843], ["O", 0.612, 0.8231, 0.2515], ["O", 0.5483, 0.9931, 0.7339], ["O", 0.4939, 0.2803, 0.7224], ["O", 0.1688, 0.1256, 0.728], ["O", 0.4577, 0.9511, 0.0926], ["Si", 0.909, 0.7048, 0.4293], ["Hf", 0.7473, 0.4007, 0.2413], ["N", 0.0764, 0.0069, 0.5334], ["O", 0.0114, 0.6503, 0.2364], ["O", 0.9351, 0.065, 0.3365], ["O", 0.6251, 0.8425, 0.5483], ["O", 0.7124, 0.3798, 0.7596], ["Si", 0.3466, 0.1776, 0.4455], ["O", 0.8314, 0.845, 0.2062], ["Hf", 0.269, 0.9224, 0.1307], ["Hf", 0.9162, 0.9517, 0.4911], ["O", 0.0939, 0.6384, 0.8825], ["Hf", 0.2483, 0.4182, 0.9777], ["N", 0.134, 0.9365, 0.2505], ["Hf", 0.0909, 0.1121, 0.2303], ["O", 0.6999, 0.8303, 0.9768], ["O", 0.7177, 0.742, 0.7429], ["O", 0.0303, 0.1189, 0.8994], ["O", 0.1153, 0.5286, 0.0723], ["Si", 0.7317, 0.7514, 0.246], ["O", 0.3023, 0.0447, 0.427], ["O", 0.1143, 0.2144, 0.3696], ["Si", 0.5641, 0.5534, 0.1237], ["O", 0.9602, 0.5823, 0.4744], ["O", 0.0785, 0.3911, 0.5153], ["O", 0.3472, 0.2602, 0.3204], ["N", 0.6978, 0.641, 0.138], ["Si", 0.5444, 0.2766, 0.5911], ["O", 0.6897, 0.606, 0.5746], ["O", 0.8359, 0.171, 0.0257], ["Hf", 0.5525, 0.3804, 0.8529], ["O", 0.3103, 0.9186, 0.7037], ["O", 0.8459, 0.7732, 0.5472], ["Hf", 0.6576, 0.0123, 0.5986], ["O", 0.1509, 0.7729, 0.0769], ["O", 0.7228, 0.4662, 0.395], ["O", 0.916, 0.667, 0.7581], ["Si", 0.8336, 0.15, 0.3892], ["O", 0.0704, 0.4248, 0.2702], ["O", 0.4309, 0.1018, 0.9252], ["Si", 0.3506, 0.2176, 0.1781], ["O", 0.5308, 0.6085, 0.4139]]}, "run_times": ["r²SCAN and HSE06 on the channel's crystal in our DFT code (8 atoms): 8 s on 16 vCPUs (Intel Xeon).", "melt, quench and vibrations of the glass with PET-MAD, 6 runs (110 atoms): 925 to 1,493 s each on 4 vCPUs (Intel Xeon).", "r²SCAN relaxation of the glass in our DFT code, 6 runs (110 atoms): 160 to 501 s each on 16 vCPUs (AMD EPYC).", "levels of the glass in our DFT code, once with HSE06 and twice with dielectric-dependent PBE0, 6 runs (110 atoms): 530 to 707 s each on 16 vCPUs (AMD EPYC, Intel Xeon).", "melt and quench of the insulator on the channel with PET-MAD, 10 runs (284 atoms): 623 to 2,651 s each on 16 vCPUs (AMD EPYC, Intel Xeon).", "r²SCAN relaxation of the stack in our DFT code, 10 runs (380 atoms): 234 to 429 s each on 16 vCPUs (AMD EPYC, Intel Xeon)."]}